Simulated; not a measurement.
{"defect": "a vacancy of O", "passivant": "N", "place": "1.1 Å into the amorphous Al₂O₃ from interface 2, the N face, (000-1), of GaN under Al₂O₃", "stack": "Al₂O₃ on GaN(0001)", "series": ["the passivants of one O vacancy (at O187, a vacancy of O) in a stack of Al₂O₃ on GaN(0001), by the passivant", "N, at the vacancy that O187 leaves in a stack of Al₂O₃ on Al₀.₂₅Ga₀.₇₅N(0001), and in stacks of the same bonding, by the channel's share of Al"], "model": "The clean cell has 285 atoms and is 11.5 × 11.5 Å in the plane. It repeats 13 Å of GaN and 11 Å of amorphous Al₂O₃, with no vacuum. The cell is a periodic stack of 13 Å of GaN(0001), at its own r²SCAN lattice in the plane, and 11 Å of amorphous Al₂O₃, of about 3.2 g/cm³. The channel's two faces have 14 Ga–O, 12 N–Al, 3 N–H and 1 Ga–H bonds. The film has just enough oxygen to close every shell. The learned potentials NEP89 and PET-MAD melted the film and cooled it over about 110 ps, with restraints that kept the faces' chosen bonds, the layers and a small dipole, and hindered its crystallising. It was chosen from several such quenches for a clean gap and a weak field in the channel, in r²SCAN. r²SCAN made and undid 24 defects in it, to let it settle, and relaxed its atoms and its period. A real interface has many local structures, and this is only one model. The disorder of so small a cell leaves a built-in field of about 0.9 V/nm in the film, in HSE06, which shifts its levels with depth. The Al₂O₃ has partly ordered, following the crystal, with its O in five planes, so it is no true glass, though its band edges are taken as the glass's.", "method": "Plane-wave PAW DFT in our DFT code, with waves that fade out about a cutoff of 510 eV and end at 561, the one k-point (¼, ¼, ¼) and 0.01 eV of Gaussian smearing. The meta-GGA r²SCAN and the screened hybrid HSE06 each relaxed all the atoms, at a fixed lattice. The learned potential PET-MAD, which knows no charge, relaxed 110 starts of the bare defect and 48 with the passivant, and proposed their forms. Rough neutral single points, and then the relaxed states' orbitals, suggested which charges could be stable with the Fermi level between about -1.3 and 4.1 eV on HSE06's scale below. No charge past ±4 was tried, nor past ±2 in a cell that differs from the clean one only by an O atom or an added H. This case is an exception, as its search went on to +5. r²SCAN relaxed the likeliest forms, and any that were built by rule, with the charge +2, +1, 0, −1 or −2 when bare and +5, +3, +2, +1, 0 or −1 with the passivant. In each charge that the bare defect or the passivated one held, it also relaxed any new form among the lowest two that another learned potential found from those forms and 32 or more distortions. For the bare and the passivated defect that search had two rounds, whose starts and forms are counted together, repeats included. The second had more and other distortions, and handed up to twice as many forms to r²SCAN. There were also starts with the guest bonded to nearby O atoms, as nitrite, sulfite or selenite, and with any H of its own as a proton beside it. In the end, in the model of the images, one Gaussian and its dipole were replaced, unless that gave a lower energy, by three Gaussian charges of either sign, at the defect's centre and 4 Å above and below it, which add up to its own and are fitted to the far atoms' potential. The forms were then ranked again. HSE06 relaxed the lowest of them, and further starts. Each charge's lowest state was then solved again with a free spin and a search for lower electronic states. A charge counts only if it stays at the defect, and its periodic images are removed by this study's own solution of Komsa and Pasquarello's model for layered dielectrics. The single points are only of the charges that HSE06 holds. So small a cell can't show a shallow level. A layer's band edges are calculated apart, in the same functional on a k-mesh, and lined up by the potential at its inner atoms. They are the bulk material's, and lack a thin layer's confinement, though a monolayer's are those of the lone sheet. A crystal's have r²SCAN's shift from spin–orbit coupling, which nothing else has, and a glass's lie in the tails of its bands. No energy has vibrations or temperature.", "known_errors": "Against 10 measured activation energies of H₂'s reaction with dangling bonds and of the H's loss, with zero-point terms, HSE06 was 0.35 eV off on average (16% of their size). That missed our marks, but beat predicting no change between like cases. The others' mean misses were: HISS 0.36 eV (17%), r²SCAN 0.39 eV (18%). At the Si and Ge of a channel, its barriers counted from H₂ in the gas were on average 0.33 eV too low (21%), and its energies to free an H atom 0.48 eV too high (18%). Some of the measured barriers count from H₂ dissolved in the oxide, which could move that first error by 0.1 eV (6%) either way. Those are all in Si, SiGe, SiC or SiO₂, and no other material's, passivant's or step's energy was checked. r²SCAN's anharmonic X–H stretches were on average 2.6% from 12 measured ones, some of them on free surfaces. That failed our check, as it did no better between like cases than predicting no change. Against 10 measured levels of dangling bonds at Si and SiC under SiO₂, HSE06 was 0.58 eV off on average (28% of the gap). That failed our check, as it did no better between like cases than predicting no change. On Si its +1/0 levels were on average 0.31 eV too low (28%), and its 0/−1 levels 0.13 eV too high (12%). On SiC those of a C adatom over a second-layer C, which may not be the measured centre, were 2.01 eV too high (62%). On the hollow site, which was tried afterwards, its +1/0 level was 0.43 eV too low (13%), and its 0/−1 level 0.92 eV too high (28%). Against 46 measured levels of main-group defects in bulk crystals, placed in the middle of such stacks' channels, HSE06 gave a value for 43, and was 0.13 eV off on average (7% of the gap). That missed our marks, but beat predicting no change between like cases. Against 24 measured levels of transition metals placed likewise, HSE06 was 0.18 eV off on average (13% of the gap). That passed our check. Against 9 measured levels in insulators, which are less surely assigned, HSE06 gave a value for 7, and was 0.54 eV off on average (8% of the insulator's calculated gap), mostly too low. That missed our marks, but beat predicting no change between like cases. Against 36 measured valence offsets at insulators, HSE06 was 0.73 eV off on average (36% of their size), mostly too low. That missed our marks, but beat predicting no change between like cases. HSE06's isotropic hyperfine couplings were a median of 22% from 9 measured ones. That missed our marks, but beat predicting no change between like cases. This stack's HSE06 barrier for holes from GaN into amorphous Al₂O₃, at its (0001) face, is 0.65 eV (60%) under the median of 5 laboratories' measurements, which span 1.4 eV. This stack's HSE06 barrier for holes from GaN into amorphous Al₂O₃, at its (000-1) face, is 0.56 eV (28%) under one laboratory's measurement. This stack's HSE06 barrier for electrons from GaN into amorphous Al₂O₃, at its (0001) face, is 0.40 eV (18%) under one laboratory's measurement. A 4×4 k-mesh moved r²SCAN's formation energies of seven defects by up to 0.03 eV (about 1%) in a stack on Si that is 12 Å wide, and a Si vacancy's by 0.18 eV (about 5%) in one of 11 Å. The search for forms had one round unless the method says two, and it can miss a lower one, above all in a glass. After one round, a harder search put some charge over 0.1 eV lower in r²SCAN in 18 of 70 random defects, by 0.55 eV on average (19% of those formation energies) and up to 1.3. After two, a third round did so in 8 of 50 others, by 0.47 eV on average (23% of those formation energies) and up to 1.0. A state with fewer than two unpaired electrons had our DFT code's light search for lower electronic states, and its standard one lowered none of 180 such states. In 139 defects, VASP's r²SCAN levels on the same structures differed by 0.02 eV on average (0.8% of the first layer's HSE06 gap). In 73 cases drawn at random, a wider search from another seed found a passivated form over 0.1 eV lower in r²SCAN for 21, by up to 3.44 eV (74% of its binding energy). In 69 cases, VASP's r²SCAN binding energy on the same structures differed by 0.03 eV on average (0.5%).", "notes": ["In HSE06's charge +5 the passivant has left the vacancy's neighbours, and bonds only to N11. The vacancy has itself moved or spread, so that charge's energies and levels include a rearrangement, which the bare defect's may lack. ", "In HSE06's charge +4, +3 and +2 the passivated vacancy has moved or spread, by the test that the bare one has. Such a charge's energies and levels include that rearrangement.", "At a level outside the gap of GaN, one of the two charges would in time give its carrier to those bands. It stays at the defect here, since this thin cell's gap is wider or its own atoms hold it.", "Bare: In r²SCAN charge +2 lies 0.95 eV lower, by its relaxation alone, once the defect has moved to a site nearby, which isn't counted here.", "Bare: In HSE06's charge 0, −1 and −2 a neighbouring N has moved into the vacant site and left its own, which makes another defect. So a level between such a charge and another joins two different defects.", "Bare: No vacancy was annealed. An ionic glass can close up around an ionised one, so charge +2 may reach lower forms, which would raise its levels. In two bulk cells of amorphous IGZO, anneals gained 0.5 to 0.9 eV, though much of that may have been the glass's own ageing.", "Bare: The defect may have further levels in its own layer's wider gap, since a charge whose orbital lies in the bands of GaN can't be kept on it here.", "Bare: A level within about 1 eV of an edge of amorphous Al₂O₃ may be that of a carrier which the glass traps by itself, beside the defect.", "With the passivant: In HSE06 these atoms have left their sites in the clean stack, by up to 1.6 Å: in charge +5, O216; in charge +4, +3 and +2, N286 and O216. The energies and levels of such a charge include that rearrangement.", "With the passivant: In HSE06's charge +5, +4 and +3 the stack has rebonded well beyond the defect, and an atom over 5 Å away has moved by over 1 Å. Its energy and levels include that rearrangement.", "With the passivant: The defect may have further levels in its own layer's wider gap, since a charge whose orbital lies in the bands of GaN can't be kept on it here.", "With the passivant: A level within about 1 eV of an edge of amorphous Al₂O₃ may be that of a carrier which the glass traps by itself, beside the defect.", "With the passivant: In charge +5 it lies 0.1 Å into the amorphous Al₂O₃ from interface 2, the N face, (000-1), of GaN under Al₂O₃.", "With the passivant: In HSE06's charge +5 and +4 two anions have bonded to each other as N₂: the added N and the nitride's own N11. In +5 that molecule is free (1.10 Å), and in +4 (1.17 Å) N11 keeps one of its three bonds to Ga. So those energies and levels include taking an N out of the nitride, and neither is nitrite."], "conventions": "Edges, levels and orbitals count from each functional's own valence edge of GaN, where that layer comes nearest to the bare defect. A built-in field makes that edge vary with depth, which moves any energy that changes the charge. A binding energy is what it takes to remove the passivant, and a reaction energy is negative where passivation gives energy off. An energy at an edge or at mid-gap has the Fermi level there in GaN, and each defect in its lowest held charge. Atoms keep their numbers in the clean stack, added ones follow those, and z runs across the layers. Each near atom is at its periodic image nearest the defect, so a bond may cross the cell's edge. An IAO charge is an atom's charge in our DFT code's intrinsic atomic orbitals.", "band_edges_eV": {"HSE06": {"GaN": {"valence": 0.0, "conduction": 3.21}, "amorphous Al₂O₃": {"valence": -1.32, "conduction": 4.11}}, "HISS": {"GaN": {"valence": 0.0, "conduction": 4.06}, "amorphous Al₂O₃": {"valence": -1.59, "conduction": 4.92}}, "TASK": {"GaN": {"valence": 0.0, "conduction": 3.11}, "amorphous Al₂O₃": {"valence": -1.15, "conduction": 4.96}}, "r²SCAN": {"GaN": {"valence": 0.0, "conduction": 2.36}, "amorphous Al₂O₃": {"conduction": 3.32}}, "G₀W₀ from HSE06, in the bulk crystal, on HSE06's scale, with no like correction to the defect's levels": {"known_error": "G₀W₀'s edges aren't shown to be better than the hybrids'. It has no vertex terms or vibrations, its gap of Si is 1.41 eV, or 26% over the 1.12 measured at room temperature, and a start from r²SCAN made seven crystals' gaps 6 to 15% narrower.", "GaN": {"valence": -0.8, "conduction": 3.11}}}, "binding_energy_eV": {"against a free N atom": {"with both in charge +2": {"HSE06": 4.61, "HISS": 4.61, "r²SCAN": 4.6}, "with both in charge +1": {"HSE06": 5.22, "HISS": 5.25, "r²SCAN": 5.27}, "with both in charge 0": {"HSE06": 5.96, "HISS": 6.08, "r²SCAN": 6.13}, "with both in charge −1": {"HSE06": 7.84, "HISS": 8.03, "r²SCAN": 7.82}, "at the valence edge": {"HSE06": 5.19, "HISS": 5.95, "r²SCAN": 4.74}, "at mid-gap": {"HSE06": 5.96, "HISS": 6.08, "r²SCAN": 6.13}, "at the conduction edge": {"HSE06": 7.24, "HISS": 7.8, "r²SCAN": 7.07}}}, "reaction_energy_at_mid-gap_eV": {"exchanging atoms with N₂ molecules": {"HISS": -1.39, "r²SCAN": -1.34}}, "effect on the gap of GaN": {"bare, it has a deep level in the gap; with the passivant, it has a deep level in the gap": ["HSE06", "HISS", "TASK", "r²SCAN"]}, "lowest_held_charges_as_the_Fermi_level_rises_through_that_gap": {"bare": {"HSE06": ["+2", "+1", "0"], "HISS": ["+2", "0"], "TASK": ["+2", "0"], "r²SCAN": ["+2", "+1", "0"]}, "passivated": {"HSE06": ["+4", "+3", "+2", "0", "−1"], "HISS": ["+4", "+2", "0", "−1"], "TASK": ["0", "−1"], "r²SCAN": ["0", "−1"]}}, "charge_transition_levels_eV": {"bare": {"+2/+1": {"HSE06": 1.3, "HISS": 1.75, "TASK": 0.66, "r²SCAN": 0.68}, "+1/0": {"HSE06": 1.36, "HISS": 1.68, "TASK": 0.57, "r²SCAN": 0.71}, "0/−1": {"HSE06": 3.81, "HISS": 4.29, "TASK": 3.43, "r²SCAN": 3.12}, "−1/−2": {"HSE06": 4.18, "HISS": 4.68, "TASK": 3.87, "r²SCAN": 3.53}}, "passivated": {"+5/+4": {"HSE06": -0.48, "HISS": -0.18, "TASK": -0.92}, "+4/+3": {"HSE06": 0.23, "HISS": 0.69, "TASK": -0.31}, "+3/+2": {"HSE06": 0.36, "HISS": 0.66, "TASK": -0.32, "r²SCAN": -0.45}, "+2/+1, which are never the lowest together in HSE06": {"HSE06": 0.69, "HISS": 1.11, "TASK": -0.49, "r²SCAN": 0.0}, "+2/0": {"HSE06": 0.65, "HISS": 0.97, "TASK": -0.33, "r²SCAN": -0.07}, "+1/0, which are never the lowest together in HSE06": {"HSE06": 0.61, "HISS": 0.84, "TASK": -0.18, "r²SCAN": -0.15}, "0/−1": {"HSE06": 1.93, "HISS": 2.34, "TASK": 1.36, "r²SCAN": 1.42}}}, "agreement_of_the_functionals": {"spread_of_the_binding_energy_at_mid-gap": "0.17 eV, or 3% of HSE06's binding energy", "all_give_the_reaction_with_the_elements_one_sign": true}, "bare_at_mid-gap_in_HSE06": [{"charge": "0", "net_spin_moment_mu_B": 0, "atoms": [{"atom": "Al208", "bonds_angstrom": {"N11": 1.783, "O264": 1.792, "N14": 1.849, "O269": 1.871}, "bond_angles_degrees": [101.3, 103.8, 106.8, 107.6, 111.6, 124.0], "iao_charge": 1.19, "iao_charge_in_the_clean_stack": 1.27}, {"atom": "Al183", "bonds_angstrom": {"N11": 1.816, "O216": 1.839, "O270": 1.881, "N12": 1.97, "O184": 2.017}, "iao_charge": 1.19, "iao_charge_in_the_clean_stack": 1.26}, {"atom": "Al251", "bonds_angstrom": {"N11": 1.764, "O250": 1.783, "O198": 1.817, "O285": 1.839}, "bond_angles_degrees": [96.1, 103.9, 110.7, 110.8, 115.0, 118.2], "iao_charge": 1.25, "iao_charge_in_the_clean_stack": 1.26}, {"atom": "N11", "bonds_angstrom": {"Al251": 1.764, "Al208": 1.783, "Al183": 1.816}, "bond_angles_degrees": [111.9, 118.4, 128.6], "iao_charge": -1.15, "iao_charge_in_the_clean_stack": -0.87}, {"atom": "Ga25", "bonds_angstrom": {"N7": 1.969, "N40": 1.977, "N10": 1.981}, "bond_angles_degrees": [106.0, 107.5, 113.0], "iao_charge": 0.64, "iao_charge_in_the_clean_stack": 0.84}, {"atom": "Ga26", "bonds_angstrom": {"N12": 1.949, "N41": 1.954, "N8": 1.979}, "bond_angles_degrees": [106.1, 107.0, 107.3], "iao_charge": 0.65, "iao_charge_in_the_clean_stack": 0.83}, {"atom": "Ga29", "bonds_angstrom": {"N14": 1.952, "N44": 1.954, "N13": 1.976}, "bond_angles_degrees": [104.0, 106.2, 108.9], "iao_charge": 0.68, "iao_charge_in_the_clean_stack": 0.84}], "distances_across_the_defect_angstrom": {"Al208–Al183": 2.98, "Al183–Al251": 3.07, "Al208–Al251": 3.2}, "new_bonds_angstrom": {"N11–Al183": 1.82, "N11–Al208": 1.78}, "broken_bonds_angstrom": {"N11–Ga25": 4.29, "N11–Ga26": 3.18, "N11–Ga29": 3.1}, "largest_move_of_a_host_atom_angstrom": {"within 5 Å": 2.51, "beyond": 0.13}, "localised_orbitals": [{"eV": 0.68, "spin": "both", "filling": 1.0, "share_on_the_near_atoms": 0.59, "largest_shares": {"N11": 0.3, "Ga25": 0.11, "Ga26": 0.1, "Ga29": 0.09}}], "included_correction_for_periodic_images_eV": 0.0}], "passivated_in_HSE06": [{"charge": "+5", "net_spin_moment_mu_B": 0, "atoms": [{"atom": "N286", "bonds_angstrom": {"N11": 1.098}, "iao_charge": 0.16}, {"atom": "N11", "bonds_angstrom": {"N286": 1.098}, "iao_charge": 0.07, "iao_charge_in_the_clean_stack": -0.87}, {"atom": "Ga25", "bonds_angstrom": {"N7": 1.879, "N40": 1.888, "N10": 1.892}, "bond_angles_degrees": [114.6, 118.9, 121.4], "iao_charge": 0.88, "iao_charge_in_the_clean_stack": 0.84}, {"atom": "Ga26", "bonds_angstrom": {"N41": 1.848, "N8": 1.865, "N12": 1.882}, "bond_angles_degrees": [117.0, 120.2, 121.0], "iao_charge": 0.87, "iao_charge_in_the_clean_stack": 0.83}, {"atom": "Ga29", "bonds_angstrom": {"N13": 1.864, "N14": 1.88, "N44": 1.888}, "bond_angles_degrees": [113.3, 120.2, 124.1], "iao_charge": 0.88, "iao_charge_in_the_clean_stack": 0.84}, {"atom": "Al251", "bonds_angstrom": {"O250": 1.718, "O285": 1.753, "O219": 1.826, "O198": 1.835}, "bond_angles_degrees": [88.0, 88.3, 96.7, 119.2, 127.3, 136.7], "iao_charge": 1.35, "iao_charge_in_the_clean_stack": 1.26}, {"atom": "O181", "bonds_angstrom": {"Al196": 1.807, "Al209": 1.847, "Al252": 1.861}, "bond_angles_degrees": [101.2, 108.3, 134.0], "iao_charge": -0.88, "iao_charge_in_the_clean_stack": -0.89}, {"atom": "Al213", "bonds_angstrom": {"O152": 1.763, "O212": 1.793, "O155": 1.806, "O238": 1.829}, "bond_angles_degrees": [99.9, 107.4, 109.1, 110.2, 114.4, 115.5], "iao_charge": 1.34, "iao_charge_in_the_clean_stack": 1.32}], "new_bonds_angstrom": {"N11–N286": 1.1, "O155–Al213": 1.81, "O181–Al209": 1.85, "O185–Al236": 1.8, "Al195–O217": 1.89, "Al203–O246": 1.84, "Al208–O216": 1.82, "Al214–O238": 2.08, "O219–Al251": 1.83, "Al226–O260": 1.88}, "broken_bonds_angstrom": {"N11–Ga25": 2.51, "N11–Ga26": 2.67, "N11–Ga29": 2.38, "N11–Al251": 2.97, "O181–Al213": 3.15, "O185–Al255": 2.46, "Al189–O246": 3.0, "Al195–O264": 2.97, "Al203–O260": 3.18, "O216–Al236": 3.04, "Al220–O282": 2.98, "O237–Al240": 2.81, "O238–Al279": 2.5, "O267–Al275": 2.59}, "largest_move_of_a_host_atom_angstrom": {"within 5 Å": 1.45, "beyond": 1.16}, "localised_orbitals": [{"eV": 0.78, "spin": "both", "filling": 0.0, "share_on_the_near_atoms": 0.84, "largest_shares": {"N286": 0.39, "N11": 0.34}}, {"eV": 1.07, "spin": "both", "filling": 0.0, "share_on_the_near_atoms": 0.89, "largest_shares": {"N286": 0.39}}], "included_correction_for_periodic_images_eV": 2.97}, {"charge": "+4", "net_spin_moment_mu_B": 1, "atoms": [{"atom": "N286", "bonds_angstrom": {"N11": 1.171, "Al251": 2.11, "Al183": 2.287}, "bond_angles_degrees": [113.7, 120.0, 120.7], "iao_charge": -0.09}, {"atom": "N11", "bonds_angstrom": {"N286": 1.171, "Ga26": 2.188}, "bond_angles_degrees": [108.0], "iao_charge": -0.12, "iao_charge_in_the_clean_stack": -0.87}, {"atom": "Ga25", "bonds_angstrom": {"N7": 1.881, "N10": 1.894, "N40": 1.902}, "bond_angles_degrees": [113.9, 118.9, 119.4], "iao_charge": 0.88, "iao_charge_in_the_clean_stack": 0.84}, {"atom": "Ga29", "bonds_angstrom": {"N13": 1.867, "N14": 1.883, "N44": 1.908}, "bond_angles_degrees": [110.8, 117.9, 123.9], "iao_charge": 0.9, "iao_charge_in_the_clean_stack": 0.84}, {"atom": "Al251", "bonds_angstrom": {"O250": 1.741, "O285": 1.773, "O198": 1.861, "O219": 1.875, "N286": 2.11}, "iao_charge": 1.33, "iao_charge_in_the_clean_stack": 1.26}, {"atom": "O181", "bonds_angstrom": {"Al196": 1.8, "Al209": 1.857, "Al252": 1.867}, "bond_angles_degrees": [100.4, 108.7, 133.9], "iao_charge": -0.88, "iao_charge_in_the_clean_stack": -0.89}, {"atom": "Al213", "bonds_angstrom": {"O152": 1.765, "O212": 1.793, "O155": 1.808, "O238": 1.83}, "bond_angles_degrees": [99.1, 107.5, 108.6, 110.9, 114.3, 116.2], "iao_charge": 1.33, "iao_charge_in_the_clean_stack": 1.32}, {"atom": "O185", "bonds_angstrom": {"Al204": 1.806, "Al236": 1.806, "Al262": 1.933}, "bond_angles_degrees": [100.1, 123.1, 128.8], "iao_charge": -0.88, "iao_charge_in_the_clean_stack": -0.91}], "new_bonds_angstrom": {"N11–N286": 1.17, "O155–Al213": 1.81, "O181–Al209": 1.86, "Al183–N286": 2.29, "O185–Al236": 1.81, "Al195–O217": 1.92, "Al203–O246": 1.85, "Al208–O216": 1.82, "Al214–O238": 2.09, "O219–Al251": 1.87, "Al226–O260": 1.9, "Al251–N286": 2.11}, "broken_bonds_angstrom": {"N11–Ga25": 2.72, "N11–Ga29": 2.39, "N11–Al251": 2.79, "O181–Al213": 3.14, "O185–Al255": 2.46, "Al189–O246": 2.99, "Al195–O264": 2.78, "Al203–O260": 3.12, "O216–Al236": 3.02, "Al220–O282": 2.98, "O237–Al240": 2.79, "O238–Al279": 2.45, "O267–Al275": 2.6}, "largest_move_of_a_host_atom_angstrom": {"within 5 Å": 1.5, "beyond": 1.18}, "hirshfeld_spins": {"N11": 0.4, "N286": 0.31}, "hyperfine_couplings_MHz": [{"atom": "Ga26", "isotope": "Ga-69", "isotropic": 34.9, "principal_values": [15.0, 15.8, 74.1]}, {"atom": "Al183", "isotope": "Al-27", "isotropic": 46.2, "principal_values": [38.4, 38.7, 61.6]}, {"atom": "N11", "isotope": "N-14", "isotropic": 12.5, "principal_values": [-12.1, -11.0, 60.5]}, {"atom": "Al251", "isotope": "Al-27", "isotropic": 45.6, "principal_values": [40.0, 40.3, 56.6]}], "localised_orbitals": [{"eV": 0.93, "spin": "down", "filling": 0.0, "share_on_the_near_atoms": 0.86, "largest_shares": {"N11": 0.34, "N286": 0.28, "Ga26": 0.06, "Al183": 0.06}}, {"eV": 1.14, "spin": "up", "filling": 0.0, "share_on_the_near_atoms": 0.86, "largest_shares": {"N286": 0.39, "N11": 0.3}}, {"eV": 1.37, "spin": "down", "filling": 0.0, "share_on_the_near_atoms": 0.84, "largest_shares": {"N286": 0.38, "N11": 0.3}}], "included_correction_for_periodic_images_eV": 1.91}, {"charge": "+3", "net_spin_moment_mu_B": 0, "atoms": [{"atom": "N286", "bonds_angstrom": {"N11": 1.255, "Al251": 1.948, "Al183": 2.181}, "bond_angles_degrees": [113.5, 120.7, 121.2], "iao_charge": -0.27}, {"atom": "N11", "bonds_angstrom": {"N286": 1.255, "Ga26": 2.0, "Ga25": 2.21}, "bond_angles_degrees": [106.8, 109.6, 128.6], "iao_charge": -0.29, "iao_charge_in_the_clean_stack": -0.87}, {"atom": "Ga29", "bonds_angstrom": {"N44": 1.871, "N14": 1.872, "N13": 1.877}, "bond_angles_degrees": [114.4, 118.1, 118.4], "iao_charge": 0.9, "iao_charge_in_the_clean_stack": 0.84}, {"atom": "Al251", "bonds_angstrom": {"O250": 1.742, "O285": 1.802, "O219": 1.88, "O198": 1.889, "N286": 1.948}, "iao_charge": 1.3, "iao_charge_in_the_clean_stack": 1.26}, {"atom": "Al182", "bonds_angstrom": {"O227": 1.715, "O268": 1.717, "O277": 1.788, "O258": 1.791}, "bond_angles_degrees": [85.8, 102.0, 104.6, 109.8, 121.5, 125.9], "iao_charge": 1.37, "iao_charge_in_the_clean_stack": 1.34}, {"atom": "O239", "bonds_angstrom": {"Al209": 1.743, "Al192": 1.865, "Al252": 1.918}, "bond_angles_degrees": [112.5, 122.7, 124.6], "iao_charge": -0.87, "iao_charge_in_the_clean_stack": -0.87}, {"atom": "O185", "bonds_angstrom": {"Al204": 1.803, "Al236": 1.804, "Al262": 1.882}, "bond_angles_degrees": [102.2, 123.3, 129.8], "iao_charge": -0.88, "iao_charge_in_the_clean_stack": -0.91}, {"atom": "Al255", "bonds_angstrom": {"O246": 1.745, "O177": 1.76, "O175": 1.802, "O232": 1.874}, "bond_angles_degrees": [90.8, 101.8, 109.9, 115.7, 116.1, 118.4], "iao_charge": 1.33, "iao_charge_in_the_clean_stack": 1.32}], "new_bonds_angstrom": {"N11–N286": 1.26, "O155–Al213": 2.13, "Al178–O217": 1.99, "Al183–N286": 2.18, "O185–Al236": 1.8, "Al203–O246": 2.23, "Al208–O216": 1.78, "O219–Al251": 1.88, "Al251–N286": 1.95, "Al259–O266": 2.21}, "broken_bonds_angstrom": {"N11–Ga29": 2.54, "N11–Al251": 2.71, "Al182–O239": 2.7, "O185–Al255": 2.45, "Al189–O246": 2.94, "O216–Al236": 2.93, "Al220–O282": 2.76, "O237–Al240": 2.69, "O267–Al275": 2.56}, "largest_move_of_a_host_atom_angstrom": {"within 5 Å": 1.6, "beyond": 1.2}, "localised_orbitals": [{"eV": 1.35, "spin": "both", "filling": 0.0, "share_on_the_near_atoms": 0.89, "largest_shares": {"N286": 0.41, "N11": 0.28}}], "included_correction_for_periodic_images_eV": 1.1}, {"charge": "+2", "net_spin_moment_mu_B": 1, "atoms": [{"atom": "N286", "bonds_angstrom": {"N11": 1.398, "Al251": 1.901, "Al183": 2.061}, "bond_angles_degrees": [109.1, 121.1, 122.6], "iao_charge": -0.44}, {"atom": "N11", "bonds_angstrom": {"N286": 1.398, "Ga26": 1.979, "Ga29": 2.053, "Ga25": 2.141}, "bond_angles_degrees": [101.4, 105.5, 105.7, 105.8, 112.1, 126.2], "iao_charge": -0.48, "iao_charge_in_the_clean_stack": -0.87}, {"atom": "Al251", "bonds_angstrom": {"O250": 1.769, "O285": 1.821, "O198": 1.872, "N286": 1.901, "O219": 1.92}, "iao_charge": 1.28, "iao_charge_in_the_clean_stack": 1.26}, {"atom": "O177", "bonds_angstrom": {"Al255": 1.76, "Al214": 1.766, "Al174": 2.208}, "bond_angles_degrees": [89.9, 126.4, 142.5], "iao_charge": -0.9, "iao_charge_in_the_clean_stack": -0.92}, {"atom": "Al200", "bonds_angstrom": {"O162": 1.781, "O278": 1.821, "O157": 1.857, "O161": 1.881, "O232": 2.044}, "iao_charge": 1.31, "iao_charge_in_the_clean_stack": 1.29}, {"atom": "Al182", "bonds_angstrom": {"O227": 1.722, "O268": 1.726, "O277": 1.788, "O258": 1.789}, "bond_angles_degrees": [85.5, 102.2, 102.6, 110.2, 123.7, 124.1], "iao_charge": 1.36, "iao_charge_in_the_clean_stack": 1.34}, {"atom": "O239", "bonds_angstrom": {"Al209": 1.763, "Al192": 1.882, "Al252": 1.922}, "bond_angles_degrees": [110.0, 122.8, 126.2], "iao_charge": -0.88, "iao_charge_in_the_clean_stack": -0.87}, {"atom": "O185", "bonds_angstrom": {"Al204": 1.797, "Al236": 1.819, "Al262": 1.833}, "bond_angles_degrees": [102.6, 123.5, 125.9], "iao_charge": -0.89, "iao_charge_in_the_clean_stack": -0.91}], "new_bonds_angstrom": {"N11–N286": 1.4, "Al174–O177": 2.21, "Al178–O217": 1.98, "Al183–N286": 2.06, "O185–Al236": 1.82, "Al208–O216": 1.8, "O212–Al228": 2.11, "O219–Al251": 1.92, "Al251–N286": 1.9}, "broken_bonds_angstrom": {"N11–Al251": 2.7, "O177–Al200": 2.73, "Al182–O239": 2.6, "O185–Al255": 2.68, "O216–Al236": 2.85, "Al220–O282": 2.67, "O237–Al240": 2.7}, "largest_move_of_a_host_atom_angstrom": {"within 5 Å": 1.53, "beyond": 0.62}, "hirshfeld_spins": {"N286": 0.57}, "hyperfine_couplings_MHz": [{"atom": "Ga29", "isotope": "Ga-69", "isotropic": 178.4, "principal_values": [160.2, 161.2, 213.9]}, {"atom": "N286", "isotope": "N-14", "isotropic": 30.2, "principal_values": [-4.6, -3.5, 98.6]}, {"atom": "O198", "isotope": "O-17", "isotropic": -27.2, "principal_values": [-44.0, -18.8, -18.7]}, {"atom": "Al251", "isotope": "Al-27", "isotropic": -21.9, "principal_values": [-23.6, -23.1, -19.0]}], "localised_orbitals": [{"eV": 2.03, "spin": "down", "filling": 0.0, "share_on_the_near_atoms": 0.91, "largest_shares": {"N286": 0.52, "N11": 0.15}}], "included_correction_for_periodic_images_eV": 0.51}, {"charge": "+1", "net_spin_moment_mu_B": 0, "atoms": [{"atom": "N286", "bonds_angstrom": {"N11": 1.601, "Al251": 1.834, "Al183": 1.949, "Al208": 1.955}, "bond_angles_degrees": [82.0, 103.2, 112.0, 115.2, 119.0, 124.6], "iao_charge": -0.73}, {"atom": "N11", "bonds_angstrom": {"N286": 1.601, "Ga29": 1.957, "Ga26": 1.968}, "bond_angles_degrees": [104.8, 105.9, 111.6], "iao_charge": -0.6, "iao_charge_in_the_clean_stack": -0.87}, {"atom": "Ga25", "bonds_angstrom": {"N7": 1.894, "N10": 1.912, "N40": 1.948}, "bond_angles_degrees": [108.7, 116.2, 118.1], "iao_charge": 0.88, "iao_charge_in_the_clean_stack": 0.84}], "new_bonds_angstrom": {"N11–N286": 1.6, "Al183–N286": 1.95, "Al208–N286": 1.95, "Al251–N286": 1.83}, "broken_bonds_angstrom": {"N11–Ga25": 2.65}, "largest_move_of_a_host_atom_angstrom": {"within 5 Å": 0.57, "beyond": 0.14}, "included_correction_for_periodic_images_eV": 0.11}, {"charge": "0", "net_spin_moment_mu_B": 1, "atoms": [{"atom": "N286", "bonds_angstrom": {"Al208": 1.848, "Al183": 1.865, "Al251": 1.871}, "bond_angles_degrees": [116.3, 117.9, 123.8], "iao_charge": -0.75}], "new_bonds_angstrom": {"Al183–N286": 1.86, "Al208–N286": 1.85, "Al251–N286": 1.87}, "largest_move_of_a_host_atom_angstrom": {"within 5 Å": 0.07, "beyond": 0.03}, "hirshfeld_spins": {"N286": 0.72}, "hyperfine_couplings_MHz": [{"atom": "N286", "isotope": "N-14", "isotropic": 26.5, "principal_values": [-13.1, -13.0, 105.5]}, {"atom": "Al208", "isotope": "Al-27", "isotropic": -34.3, "principal_values": [-36.1, -35.8, -30.9]}, {"atom": "Al251", "isotope": "Al-27", "isotropic": -34.9, "principal_values": [-36.1, -35.5, -33.2]}, {"atom": "Al183", "isotope": "Al-27", "isotropic": -33.0, "principal_values": [-34.0, -33.6, -31.3]}], "localised_orbitals": [{"eV": 2.54, "spin": "down", "filling": 0.0, "share_on_the_near_atoms": 0.93, "largest_shares": {"N286": 0.68}}], "included_correction_for_periodic_images_eV": 0.0, "near_atoms_angstrom": {"N286": [0.0, 0.0, 0.0], "Al208": [1.69, 0.65, 0.39], "Al183": [-1.41, 1.21], "Al251": [-0.42, -1.82, -0.1], "O184": [-1.51, 1.22, -1.79], "N11": [-0.47, -1.76, 1.99], "O250": [-0.48, -1.71, -2.04], "N12": [-1.38, 1.3, 2.11], "N14": [1.72, 0.57, 2.23], "O264": [2.84, -0.57, -0.18], "O216": [-0.79, 2.9, -0.09], "O198": [-2.22, -2.14, -0.21], "O269": [2.05, 2.4, 0.01], "O285": [0.97, -3.06, -0.15], "O237": [1.69, 0.31, -2.73], "Ga29": [1.25, -1.26, 2.73], "Ga26": [-1.78, -0.51, 2.71]}}, {"charge": "−1", "net_spin_moment_mu_B": 0, "atoms": [{"atom": "N286", "bonds_angstrom": {"Al208": 1.749, "Al183": 1.786, "Al251": 1.791}, "bond_angles_degrees": [115.9, 116.5, 124.2], "iao_charge": -1.17}], "new_bonds_angstrom": {"Al183–N286": 1.79, "Al208–N286": 1.75, "Al251–N286": 1.79}, "largest_move_of_a_host_atom_angstrom": {"within 5 Å": 0.1, "beyond": 0.05}, "localised_orbitals": [{"eV": 1.43, "spin": "both", "filling": 1.0, "share_on_the_near_atoms": 0.92, "largest_shares": {"N286": 0.65}}], "included_correction_for_periodic_images_eV": 0.14}], "higher_forms_with_the_passivant": {"charge +1": {"r²SCAN": [{"eV_higher": 0.37, "net_spin_moment_mu_B": 0, "new_bonds_angstrom": {"N11–N286": 1.61, "Al174–O177": 2.26, "Al178–O217": 2.02, "Al183–N286": 1.96, "O185–Al236": 1.84, "Al208–O216": 1.87, "Al208–N286": 2.21, "O212–Al228": 2.12, "O219–Al251": 2.09, "Al251–N286": 1.87}, "broken_bonds_angstrom": {"N11–Al251": 2.55, "O177–Al200": 2.73, "Al182–O239": 2.57, "O185–Al255": 2.64, "O216–Al236": 2.74, "Al220–O282": 2.52, "O237–Al240": 2.64}}, {"eV_higher": 1.33, "net_spin_moment_mu_B": 0, "new_bonds_angstrom": {"Al183–N286": 1.96, "Al208–N286": 1.94, "O250–N286": 1.62, "Al251–N286": 1.85}, "broken_bonds_angstrom": {"O250–Al257": 2.51}}]}, "charge 0": {"r²SCAN": [{"eV_higher": 1.13, "net_spin_moment_mu_B": 1, "new_bonds_angstrom": {"Al183–O237": 1.81, "Al183–O250": 1.78, "Al183–N286": 1.76, "Al208–N286": 1.78, "Al241–O270": 2.12, "Al251–N286": 1.8}, "broken_bonds_angstrom": {"N12–Al183": 4.58, "Al183–O216": 3.59, "Al183–O270": 3.68, "Al220–O282": 2.53, "O237–Al240": 2.46, "O250–Al251": 2.87}}]}, "charge −1": {"r²SCAN": [{"eV_higher": 1.26, "net_spin_moment_mu_B": 0, "new_bonds_angstrom": {"Al178–O217": 2.23, "Al183–N286": 1.77, "O184–Al208": 1.77, "Al208–O237": 1.75, "Al208–O250": 1.78, "Al208–N286": 1.74, "Al240–O269": 2.1, "Al251–N286": 1.78}, "broken_bonds_angstrom": {"N14–Al208": 4.6, "Al183–O184": 2.67, "Al195–O237": 2.53, "Al208–O264": 3.9, "Al208–O269": 4.0, "Al220–O282": 2.55, "O237–Al240": 2.6, "O250–Al251": 2.89}}]}}, "charges_tried_and_not_held_with_the_passivant": {"r²SCAN": {"+5": "a hole lay in the stack's own filled states, wholly or in part"}}, "run_times": ["r²SCAN relaxation in our DFT code, 45 runs (284 to 285 atoms): 86 to 976 s each on 16 vCPUs (AMD EPYC, Intel Xeon).", "search of the defect's forms with the learned potential PET-MAD, 4 runs (284 to 285 atoms): 206 to 1,167 s each on 16 vCPUs (AMD EPYC, Intel Xeon).", "r²SCAN single point with a search for lower states in our DFT code, 10 runs (284 to 285 atoms): 141 to 604 s each on 16 vCPUs (AMD EPYC, Intel Xeon).", "r²SCAN rough single points on the proposed forms in our DFT code, 10 runs (284 to 285 atoms): 86 to 418 s each on 16 vCPUs (AMD EPYC, Intel Xeon).", "relaxations with a learned potential, and not DFT, 15 runs (284 to 285 atoms): 6 to 23 s each on one shared H100.", "HSE06 relaxation in our DFT code, 8 runs (284 to 285 atoms): 321 to 939 s each on 16 vCPUs (AMD EPYC, Intel Xeon, Intel Xeon 6975P-C).", "HSE06 single point with a search for lower states in our DFT code, 4 runs (285 atoms): 611 to 1,382 s each on 32 vCPUs (AMD EPYC, AMD EPYC 9755, Intel Xeon).", "HSE06 relaxation in our DFT code, 4 runs (284 to 285 atoms): 377 to 836 s each on 32 vCPUs (AMD EPYC, Intel Xeon).", "HSE06 single point with a search for lower states in our DFT code, 5 runs (284 atoms): 35 to 43 s each on one H200.", "r²SCAN relaxation in our DFT code, 8 runs (285 atoms): 16 to 21 s each on one H100.", "r²SCAN single point with a search for lower states in our DFT code, 2 runs (285 atoms): 15 to 18 s each on one H100.", "HSE06 relaxation in our DFT code, 5 runs (285 atoms): 23 to 47 s each on one H100.", "HSE06 single point with a search for lower states in our DFT code, 4 runs (285 atoms): 43 to 51 s each on one H100.", "HISS single point with a search for lower states in our DFT code, 5 runs (284 atoms): 50 to 66 s each on one H200.", "HISS single point with a search for lower states in our DFT code, 4 runs (285 atoms): 607 to 1,052 s each on 32 vCPUs (AMD EPYC, Intel Xeon).", "TASK single point with a search for lower states in our DFT code, 9 runs (284 to 285 atoms): 132 to 561 s each on 16 vCPUs (AMD EPYC, AMD EPYC 9755, Intel Xeon).", "HISS single point with a search for lower states in our DFT code, 4 runs (285 atoms): 55 to 111 s each on one H100.", "TASK single point with a search for lower states in our DFT code, 4 runs (285 atoms): 15 to 25 s each on one H100."]}